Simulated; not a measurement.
{"formula": "Tl3SbS3", "space_group": "R3m", "property": "Mössbauer parameters", "of": {"nucleus": "121Sb"}, "method": {"name": "r²SCAN+rVV10", "program": "dft", "known_error": "In our tests its isomer shifts missed 16 measured ones by 0.5 mm/s on average, and its quadrupole couplings missed 83 measured ones of various elements, three of them Sb's, by 10% in the median."}, "notes": ["The parameters are for atoms at rest. Velocities are for the γ ray of 37.13 keV. The coupling is eQVzz, for the ground level's tabulated quadrupole moment Q of −543 mb (Stone, IAEA, INDC(NDS)-0833, 2021).", "The isomer shift is against InSb, from the density at the nucleus by a straight line that is fitted to the measured shifts of 16 sites. In our tests that line put InSb itself at +0.47 mm/s, and not at zero. How well it ranks similar crystals hasn't been tested.", "Spin–orbit coupling is left out, which can move the gradients at and beside Tl and Sb. In our tests it moved some heavy elements' by next to nothing, and Bi's in Bi₂Se₃ by over half.", "The remaining notes are on the crystal's structure and ground state.", "The gap in r²SCAN+rVV10 is typically 20 to 30% too narrow, by our tests.", "With spin–orbit coupling a gap in r²SCAN+rVV10 is usually too narrow, so it needn't be nearer the real one than the gap without."], "values": {"sites": {"Sb": {"isomer_shift_mm_per_s": -3.09, "quadrupole_coupling_mm_per_s": 10.97, "Vzz_1e21_V_per_m2": -25.0, "asymmetry": 0, "Vzz_axis": "along c"}}}, "structure": {"cell": {"a": 9.525, "c": 7.39}, "sites": [["Tl", "9b", 0.128, 0.872, 0], ["Sb", "3a", 0, 0, 0.5694], ["S", "9b", 0.13, 0.87, 0.411]], "relaxed_in": "r²SCAN+rVV10", "starting_structure": "a calculated one from the Materials Project"}, "ground_state": {"method": "r²SCAN+rVV10", "program": "dft", "energy_above_hull_meV_per_atom": 0, "magnetic_order": "none"}, "notes_on_the_results": {"notes": ["By Löwdin's projections, Sb's valence shell holds 1.70 s and 2.50 p electrons, of which the p orbital along the axis of Vzz holds 1.02 electrons, and the two across it 0.74 each on average. These counts move charge from anions to cations, so they compare only between sites with like neighbours, and to about 0.03 electron. In our tests such counts followed large changes of a gradient, but not always those of about 10%. In a few test crystals an s electron was worth about −19 mm/s of shift, and a p electron +1."]}, "run_times": {"this_property": ["r²SCAN+rVV10 single point with electric field gradients (7 atoms, 6×6×6 k-mesh): 12 s on 4 vCPUs (AMD EPYC).", "r²SCAN+rVV10 single point (7 atoms, 6×6×6 k-mesh): 18 s on 4 vCPUs (AMD EPYC).", "Together these used 2.0 vCPU-minutes."]}}